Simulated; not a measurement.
{"series": "dissociative adsorption, as the crystal changes (reaction: PH₂C(CH₃)₃(g) → PHC(CH₃)₃* + H*; face: (111)A-2×2; cover of the other sites: none; site: two bonded surface atoms)", "what_changes": "the crystal", "about": "These values are gathered from the members' own records, and the series may have further members that aren't given here. A pair of members is compared in the methods that have both. The methods disagree on it if two put it in opposite orders, each by more than any stated margin, and it's otherwise too close to tell if one is within that margin. Signs are counted likewise. A percentage is null where the mean size is within the margin. Agreement between methods doesn't show that they're right.", "quantities": [{"quantity": "the barrier from the lowest earlier minimum on the surface to the saddle, in eV", "methods_and_checks": ["Plane-wave PAW DFT on slabs in the DFT code, with no zero-point terms. A learned potential proposed the structures, r²SCAN+rVV10 converged them, and any other method is a single point on those. This sort of step missed our check against measurements. Against 3 measured activation energies of hydrides' and HCl's sticking on Si(001) and Ge(001), with zero-point terms added and the lowest of our mechanisms for each, r²SCAN+rVV10 was off by 0.33 eV on average (98% of their mean size), and too low in each. On the same structures the error was 0.26 eV (77%) in HSE06-D3(BJ), 0.21 eV (62%) in rev-vdW-DF2, 0.19 eV (57%) in RPBE. An apparent activation energy of sticking is only a rough measure of the saddle's energy from the gas. RPBE has no dispersion term, so can put a state that dispersion binds, as it does a large adsorbed molecule, far too high. The methods' agreement is therefore also counted without it."], "members": [{"member": "GaAs, at two bonded surface atoms (bare Ga and bare As)", "r²SCAN+rVV10": 1.37, "HSE06-D3(BJ)": 1.43, "rev-vdW-DF2": 1.35, "RPBE": 1.4, "ωB97M-V": 1.64}, {"member": "InP, at two bonded surface atoms (bare In and bare P)", "r²SCAN+rVV10": 1.11, "HSE06-D3(BJ)": 1.16, "rev-vdW-DF2": 1.09, "RPBE": 1.08, "ωB97M-V": 1.44}], "agreement": {"margin": 0.03, "all methods but RPBE": {"on_each_member's_sign": {"agree": 2, "disagree": 0}, "on_each_pair's_order": {"agree": 1, "disagree": 0}}, "all methods": {"on_each_member's_sign": {"agree": 2, "disagree": 0}, "on_each_pair's_order": {"agree": 1, "disagree": 0}}, "HSE06-D3(BJ) against r²SCAN+rVV10": {"on_each_member's_sign": {"agree": 2, "disagree": 0}, "on_each_pair's_order": {"agree": 1, "disagree": 0}, "mean_difference": 0.055, "mean_absolute_difference_as_percent_of_the_mean_size": 4.4, "mean_absolute_difference_in_changes_between_members_as_percent_of_their_mean_size": 3.8}, "rev-vdW-DF2 against r²SCAN+rVV10": {"on_each_member's_sign": {"agree": 2, "disagree": 0}, "on_each_pair's_order": {"agree": 1, "disagree": 0}, "mean_difference": -0.02, "mean_absolute_difference_as_percent_of_the_mean_size": 1.6, "mean_absolute_difference_in_changes_between_members_as_percent_of_their_mean_size": 0.0}, "ωB97M-V against r²SCAN+rVV10": {"on_each_member's_sign": {"agree": 2, "disagree": 0}, "on_each_pair's_order": {"agree": 1, "disagree": 0}, "mean_difference": 0.3, "mean_absolute_difference_as_percent_of_the_mean_size": 24.2, "mean_absolute_difference_in_changes_between_members_as_percent_of_their_mean_size": 23.1}, "RPBE against r²SCAN+rVV10": {"on_each_member's_sign": {"agree": 2, "disagree": 0}, "on_each_pair's_order": {"agree": 1, "disagree": 0}, "mean_difference": 0.0, "mean_absolute_difference_as_percent_of_the_mean_size": 2.4, "mean_absolute_difference_in_changes_between_members_as_percent_of_their_mean_size": 23.1}}}, {"quantity": "the largest rise on the whole way from the reactants to the products, any desorption included, in eV", "methods_and_checks": ["Plane-wave PAW DFT on slabs in the DFT code, with no zero-point terms. A learned potential proposed the structures, r²SCAN+rVV10 converged them, and any other method is a single point on those. This sort of step missed our check against measurements. Against 3 measured activation energies of hydrides' and HCl's sticking on Si(001) and Ge(001), with zero-point terms added and the lowest of our mechanisms for each, r²SCAN+rVV10 was off by 0.33 eV on average (98% of their mean size), and too low in each. On the same structures the error was 0.26 eV (77%) in HSE06-D3(BJ), 0.21 eV (62%) in rev-vdW-DF2, 0.19 eV (57%) in RPBE. An apparent activation energy of sticking is only a rough measure of the saddle's energy from the gas. RPBE has no dispersion term, so can put a state that dispersion binds, as it does a large adsorbed molecule, far too high. The methods' agreement is therefore also counted without it."], "members": [{"member": "GaAs, at two bonded surface atoms (bare Ga and bare As)", "r²SCAN+rVV10": 1.37, "HSE06-D3(BJ)": 1.43, "rev-vdW-DF2": 1.35, "RPBE": 1.4, "ωB97M-V": 1.64}, {"member": "InP, at two bonded surface atoms (bare In and bare P)", "r²SCAN+rVV10": 1.11, "HSE06-D3(BJ)": 1.16, "rev-vdW-DF2": 1.09, "RPBE": 1.08, "ωB97M-V": 1.44}], "agreement": {"margin": 0.03, "all methods but RPBE": {"on_each_member's_sign": {"agree": 2, "disagree": 0}, "on_each_pair's_order": {"agree": 1, "disagree": 0}}, "all methods": {"on_each_member's_sign": {"agree": 2, "disagree": 0}, "on_each_pair's_order": {"agree": 1, "disagree": 0}}, "HSE06-D3(BJ) against r²SCAN+rVV10": {"on_each_member's_sign": {"agree": 2, "disagree": 0}, "on_each_pair's_order": {"agree": 1, "disagree": 0}, "mean_difference": 0.055, "mean_absolute_difference_as_percent_of_the_mean_size": 4.4, "mean_absolute_difference_in_changes_between_members_as_percent_of_their_mean_size": 3.8}, "rev-vdW-DF2 against r²SCAN+rVV10": {"on_each_member's_sign": {"agree": 2, "disagree": 0}, "on_each_pair's_order": {"agree": 1, "disagree": 0}, "mean_difference": -0.02, "mean_absolute_difference_as_percent_of_the_mean_size": 1.6, "mean_absolute_difference_in_changes_between_members_as_percent_of_their_mean_size": 0.0}, "ωB97M-V against r²SCAN+rVV10": {"on_each_member's_sign": {"agree": 2, "disagree": 0}, "on_each_pair's_order": {"agree": 1, "disagree": 0}, "mean_difference": 0.3, "mean_absolute_difference_as_percent_of_the_mean_size": 24.2, "mean_absolute_difference_in_changes_between_members_as_percent_of_their_mean_size": 23.1}, "RPBE against r²SCAN+rVV10": {"on_each_member's_sign": {"agree": 2, "disagree": 0}, "on_each_pair's_order": {"agree": 1, "disagree": 0}, "mean_difference": 0.0, "mean_absolute_difference_as_percent_of_the_mean_size": 2.4, "mean_absolute_difference_in_changes_between_members_as_percent_of_their_mean_size": 23.1}}}, {"quantity": "the saddle's energy from the gas, in eV", "methods_and_checks": ["Plane-wave PAW DFT on slabs in the DFT code, with no zero-point terms. A learned potential proposed the structures, r²SCAN+rVV10 converged them, and any other method is a single point on those. This sort of step missed our check against measurements. Against 3 measured activation energies of hydrides' and HCl's sticking on Si(001) and Ge(001), with zero-point terms added and the lowest of our mechanisms for each, r²SCAN+rVV10 was off by 0.33 eV on average (98% of their mean size), and too low in each. On the same structures the error was 0.26 eV (77%) in HSE06-D3(BJ), 0.21 eV (62%) in rev-vdW-DF2, 0.19 eV (57%) in RPBE. An apparent activation energy of sticking is only a rough measure of the saddle's energy from the gas. RPBE has no dispersion term, so can put a state that dispersion binds, as it does a large adsorbed molecule, far too high. The methods' agreement is therefore also counted without it."], "members": [{"member": "GaAs, at two bonded surface atoms (bare Ga and bare As)", "r²SCAN+rVV10": 0.43, "HSE06-D3(BJ)": 0.34, "rev-vdW-DF2": 0.59, "RPBE": 1.32, "ωB97M-V": 0.74}, {"member": "InP, at two bonded surface atoms (bare In and bare P)", "r²SCAN+rVV10": 0.27, "HSE06-D3(BJ)": 0.18, "rev-vdW-DF2": 0.38, "RPBE": 1.0, "ωB97M-V": 0.6}], "agreement": {"margin": 0.03, "all methods but RPBE": {"on_each_member's_sign": {"agree": 2, "disagree": 0}, "on_each_pair's_order": {"agree": 1, "disagree": 0}}, "all methods": {"on_each_member's_sign": {"agree": 2, "disagree": 0}, "on_each_pair's_order": {"agree": 1, "disagree": 0}}, "HSE06-D3(BJ) against r²SCAN+rVV10": {"on_each_member's_sign": {"agree": 2, "disagree": 0}, "on_each_pair's_order": {"agree": 1, "disagree": 0}, "mean_difference": -0.09, "mean_absolute_difference_as_percent_of_the_mean_size": 25.7, "mean_absolute_difference_in_changes_between_members_as_percent_of_their_mean_size": 0.0}, "rev-vdW-DF2 against r²SCAN+rVV10": {"on_each_member's_sign": {"agree": 2, "disagree": 0}, "on_each_pair's_order": {"agree": 1, "disagree": 0}, "mean_difference": 0.135, "mean_absolute_difference_as_percent_of_the_mean_size": 38.6, "mean_absolute_difference_in_changes_between_members_as_percent_of_their_mean_size": 31.2}, "ωB97M-V against r²SCAN+rVV10": {"on_each_member's_sign": {"agree": 2, "disagree": 0}, "on_each_pair's_order": {"agree": 1, "disagree": 0}, "mean_difference": 0.32, "mean_absolute_difference_as_percent_of_the_mean_size": 91.4, "mean_absolute_difference_in_changes_between_members_as_percent_of_their_mean_size": 12.5}, "RPBE against r²SCAN+rVV10": {"on_each_member's_sign": {"agree": 2, "disagree": 0}, "on_each_pair's_order": {"agree": 1, "disagree": 0}, "mean_difference": 0.81, "mean_absolute_difference_as_percent_of_the_mean_size": 231.4, "mean_absolute_difference_in_changes_between_members_as_percent_of_their_mean_size": 100.0}}}, {"quantity": "the adsorption energy, in eV", "methods_and_checks": ["Plane-wave PAW DFT on slabs in the DFT code, with no zero-point terms. A learned potential proposed the structures, r²SCAN+rVV10 converged them, and any other method is a single point on those. This sort of step missed our check against measurements. Against 3 measured activation energies of hydrides' and HCl's sticking on Si(001) and Ge(001), with zero-point terms added and the lowest of our mechanisms for each, r²SCAN+rVV10 was off by 0.33 eV on average (98% of their mean size), and too low in each. On the same structures the error was 0.26 eV (77%) in HSE06-D3(BJ), 0.21 eV (62%) in rev-vdW-DF2, 0.19 eV (57%) in RPBE. An apparent activation energy of sticking is only a rough measure of the saddle's energy from the gas. RPBE has no dispersion term, so can put a state that dispersion binds, as it does a large adsorbed molecule, far too high. The methods' agreement is therefore also counted without it."], "members": [{"member": "GaAs, at two bonded surface atoms (bare Ga and bare As)", "r²SCAN+rVV10": -0.94, "HSE06-D3(BJ)": -1.09, "rev-vdW-DF2": -0.76, "RPBE": -0.08, "ωB97M-V": -0.9}, {"member": "InP, at two bonded surface atoms (bare In and bare P)", "r²SCAN+rVV10": -0.84, "HSE06-D3(BJ)": -0.98, "rev-vdW-DF2": -0.71, "RPBE": -0.08, "ωB97M-V": -0.84}], "agreement": {"margin": 0.03, "all methods but RPBE": {"on_each_member's_sign": {"agree": 2, "disagree": 0}, "on_each_pair's_order": {"agree": 1, "disagree": 0}}, "all methods": {"on_each_member's_sign": {"agree": 2, "disagree": 0}, "on_each_pair's_order": {"agree": 0, "disagree": 0, "too_close_to_tell": 1}}, "HSE06-D3(BJ) against r²SCAN+rVV10": {"on_each_member's_sign": {"agree": 2, "disagree": 0}, "on_each_pair's_order": {"agree": 1, "disagree": 0}, "mean_difference": -0.145, "mean_absolute_difference_as_percent_of_the_mean_size": 16.3, "mean_absolute_difference_in_changes_between_members_as_percent_of_their_mean_size": 10.0}, "rev-vdW-DF2 against r²SCAN+rVV10": {"on_each_member's_sign": {"agree": 2, "disagree": 0}, "on_each_pair's_order": {"agree": 1, "disagree": 0}, "mean_difference": 0.155, "mean_absolute_difference_as_percent_of_the_mean_size": 17.4, "mean_absolute_difference_in_changes_between_members_as_percent_of_their_mean_size": 50.0}, "ωB97M-V against r²SCAN+rVV10": {"on_each_member's_sign": {"agree": 2, "disagree": 0}, "on_each_pair's_order": {"agree": 1, "disagree": 0}, "mean_difference": 0.02, "mean_absolute_difference_as_percent_of_the_mean_size": 2.2, "mean_absolute_difference_in_changes_between_members_as_percent_of_their_mean_size": 40.0}, "RPBE against r²SCAN+rVV10": {"on_each_member's_sign": {"agree": 2, "disagree": 0}, "on_each_pair's_order": {"agree": 0, "disagree": 0, "too_close_to_tell": 1}, "mean_difference": 0.81, "mean_absolute_difference_as_percent_of_the_mean_size": 91.0, "mean_absolute_difference_in_changes_between_members_as_percent_of_their_mean_size": 100.0}}}, {"quantity": "the reaction energy, in eV", "methods_and_checks": ["Plane-wave PAW DFT on slabs in the DFT code, with no zero-point terms. A learned potential proposed the structures, r²SCAN+rVV10 converged them, and any other method is a single point on those. This sort of step missed our check against measurements. Against 3 measured activation energies of hydrides' and HCl's sticking on Si(001) and Ge(001), with zero-point terms added and the lowest of our mechanisms for each, r²SCAN+rVV10 was off by 0.33 eV on average (98% of their mean size), and too low in each. On the same structures the error was 0.26 eV (77%) in HSE06-D3(BJ), 0.21 eV (62%) in rev-vdW-DF2, 0.19 eV (57%) in RPBE. An apparent activation energy of sticking is only a rough measure of the saddle's energy from the gas. RPBE has no dispersion term, so can put a state that dispersion binds, as it does a large adsorbed molecule, far too high. The methods' agreement is therefore also counted without it."], "members": [{"member": "GaAs, at two bonded surface atoms (bare Ga and bare As)", "r²SCAN+rVV10": -0.42, "HSE06-D3(BJ)": -0.57, "rev-vdW-DF2": -0.2, "RPBE": 0.45, "ωB97M-V": -0.42}, {"member": "InP, at two bonded surface atoms (bare In and bare P)", "r²SCAN+rVV10": -0.71, "HSE06-D3(BJ)": -0.86, "rev-vdW-DF2": -0.55, "RPBE": 0.02, "ωB97M-V": -0.74}], "agreement": {"margin": 0.03, "all methods but RPBE": {"on_each_member's_sign": {"agree": 2, "disagree": 0}, "on_each_pair's_order": {"agree": 1, "disagree": 0}}, "all methods": {"on_each_member's_sign": {"agree": 0, "disagree": 1, "too_close_to_tell": 1}, "on_each_pair's_order": {"agree": 1, "disagree": 0}}, "HSE06-D3(BJ) against r²SCAN+rVV10": {"on_each_member's_sign": {"agree": 2, "disagree": 0}, "on_each_pair's_order": {"agree": 1, "disagree": 0}, "mean_difference": -0.15, "mean_absolute_difference_as_percent_of_the_mean_size": 26.5, "mean_absolute_difference_in_changes_between_members_as_percent_of_their_mean_size": 0.0}, "rev-vdW-DF2 against r²SCAN+rVV10": {"on_each_member's_sign": {"agree": 2, "disagree": 0}, "on_each_pair's_order": {"agree": 1, "disagree": 0}, "mean_difference": 0.19, "mean_absolute_difference_as_percent_of_the_mean_size": 33.6, "mean_absolute_difference_in_changes_between_members_as_percent_of_their_mean_size": 20.7}, "ωB97M-V against r²SCAN+rVV10": {"on_each_member's_sign": {"agree": 2, "disagree": 0}, "on_each_pair's_order": {"agree": 1, "disagree": 0}, "mean_difference": -0.015, "mean_absolute_difference_as_percent_of_the_mean_size": 2.7, "mean_absolute_difference_in_changes_between_members_as_percent_of_their_mean_size": 10.3}, "RPBE against r²SCAN+rVV10": {"on_each_member's_sign": {"agree": 0, "disagree": 1, "too_close_to_tell": 1}, "on_each_pair's_order": {"agree": 1, "disagree": 0}, "mean_difference": 0.8, "mean_absolute_difference_as_percent_of_the_mean_size": 141.6, "mean_absolute_difference_in_changes_between_members_as_percent_of_their_mean_size": 48.3}}}]}